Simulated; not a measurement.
{"formula": "MgHgSn2P4", "space_group": "I-4", "property": "band gap under pressure", "method": {"name": "r²SCAN+rVV10, from cells of slightly less and more volume with the shape and atoms relaxed, at 0 K", "program": "dft", "known_error": "In our tests of r²SCAN on nine mostly stiff crystals without moments, the gap's dE/d ln V was on average 1.0 eV from the measured one and its dE/dP 7 meV per GPa, though a soft crystal's error per GPa can be many times that."}, "notes": ["The slopes leave out spin–orbit coupling, which can change them.", "The remaining notes are on the crystal's structure and ground state.", "Without spin–orbit coupling, a narrow gap in r²SCAN+rVV10 of a compound of Sb, Te, Hg or Tl can be too wide as well as too narrow."], "structure": {"cell": {"a": 5.889, "c": 11.505}, "sites": [["Mg", "2a", 0, 0, 0], ["Hg", "2c", 0, 0.5, 0.25], ["Sn", "2b", 0, 0, 0.5], ["Sn", "2d", 0, 0.5, 0.75], ["P", "8g", 0.2457, 0.2527, 0.6237]], "relaxed_in": "r²SCAN+rVV10", "starting_structure": "a calculated one from the Open Quantum Materials Database"}, "values": {"gap_slope_with_pressure_meV_per_GPa": 82.1, "gap_slope_with_log_volume_eV": -5.47, "least_direct_gap_slope_with_log_volume_eV": -5.47, "hydrostatic_bulk_modulus_GPa": 66.6}, "ground_state": {"method": "r²SCAN+rVV10", "program": "dft", "energy_above_hull_meV_per_atom": 43, "band_gap_eV": 0.98, "band_gap_with_spin_orbit_eV": 0.96, "magnetic_order": "none"}, "notes_on_the_results": {"notes": ["With 2% less and more volume (steps of 0.02 in ln V), and the shape and atoms relaxed, the pressure changes by +1.39 and −1.27 GPa, which is a bulk modulus of 66.6 GPa. Each 1% of volume changes a by 0.33% and c by 0.34%.", "The r²SCAN+rVV10 gap changes by +110 meV when squeezed and by −109 meV when stretched, so dE/d ln V is −5.47 eV and dE/dP is 82.1 meV per GPa.", "The gap stays direct, so the least direct gap has nearly the same slope."]}, "run_times": {"this_property": ["r²SCAN+rVV10 relaxation in a fixed cell, 5 runs (8 atoms, 200 k-points): from 7 s (1 step) to 10 s (3 steps) on 16 vCPUs (AMD EPYC), summing to 43 s.", "r²SCAN+rVV10 single point with band energies, 3 runs (8 atoms, bands at 44 k-points): from 16 s (4×4×4 k-mesh) to 20 s (128 k-points) on 4 vCPUs (AMD EPYC), summing to 53 s.", "Together these used 15 vCPU-minutes."]}}